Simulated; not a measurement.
{"formula": "C10H10Br2O6", "space_group": "Cc", "property": "orbital make-up of the electronic states", "method": {"name": "r²SCAN+rVV10, with Löwdin's projections of the states", "program": "our DFT code", "known_error": "In our tests on 61 crystals, our DFT code and VASP agreed within 0.05 eV on a centre and 1 point on a share nine times in ten, but another choice of orbitals often changes a share by 10 to 60% of itself, and typically moves a centre by 0.1 eV, or by 0.3 for an early metal's d and 0.7 for a metal's p."}, "notes": ["Our DFT code projects the states on free atoms' orbitals, made orthogonal by Löwdin's method, and our own script averages over energy, so counts and shares are approximate.", "A shell's centre is the mean energy of the middle 80% of its filled states, over all its element's atoms, and its marks are the means around their 10% and 90% points. Its count includes its share of the bonds, so a formally empty shell has one too.", "What a shell has below the lowest energy that is counted, as in the 2s bands of N, O and F, is left out, so its count can be short.", "Energies are from the valence-band top, and states are counted down to −12 eV. A shell may have gaps between its marks, so its centre is a mean and needn't be a level. Weight in a distant band can pull a mark far out, and the centre too.", "The shares of the highest filled and the lowest empty state are means over any states that are degenerate with them. Those within 0.3 eV can differ, since a flatter band nearby can outweigh that state.", "The rest of the states lies in shells that aren't named, such as most elements' outer s, or in no orbital, as between the atoms.", "These states are calculated without spin–orbit coupling, which would split Br 4p.", "The remaining notes are on the crystal's structure and ground state.", "In a crystal of molecules, the gap in r²SCAN+rVV10 was typically 35 to 45% narrower than by G₀W₀ in our tests."], "values": {"filled_shells": {"C 2p": {"electrons_per_atom": 2.5, "centre_eV": -5.51, "lower_mark_eV": -9.2, "upper_mark_eV": -2.1}, "H 1s": {"electrons_per_atom": 0.6, "centre_eV": -5.28, "lower_mark_eV": -9.6, "upper_mark_eV": -2.5}, "O 2p": {"electrons_per_atom": 4.4, "centre_eV": -4.12, "lower_mark_eV": -7.9, "upper_mark_eV": -1.2}, "Br 4p": {"electrons_per_atom": 5.0, "centre_eV": -2.09, "lower_mark_eV": -5.4, "upper_mark_eV": -0.9}}, "shares_within_0.3_eV_of_the_valence_band_top_percent": {"C 2p": 42, "O 2p": 31, "Br 4p": 22, "H 1s": 2, "the rest": 2}, "shares_within_0.3_eV_of_the_conduction_band_bottom_percent": {"C 2p": 61, "O 2p": 25, "Br 4p": 7, "H 1s": 2, "the rest": 5}, "shares_of_the_highest_filled_state_percent": {"C 2p": 43, "O 2p": 32, "Br 4p": 21, "H 1s": 2, "the rest": 2}, "shares_of_the_lowest_empty_state_percent": {"C 2p": 62, "O 2p": 24, "Br 4p": 7, "H 1s": 2, "the rest": 5}}, "structure": {"cell": {"a": 16.259, "b": 6.192, "c": 13.27, "beta": 115.12}, "sites": [["C", "4a", 0, 0.0171, 0], ["C", "4a", 0.0267, 0.123, 0.4248], ["C", "4a", 0.0811, 0.1376, 0.0858], ["C", "4a", 0.1024, 0.2824, 0.4927], ["C", "4a", 0.1417, 0.3768, 0.417], ["C", "4a", 0.1674, 0.0172, 0.1328], ["C", "4a", 0.1682, 0.3121, 0.8356], ["C", "4a", 0.1759, 0.1753, 0.5902], ["C", "4a", 0.3583, 0.1173, 0.0632], ["C", "4a", 0.4576, 0.3928, 0.0662], ["H", "4a", 0.0498, 0.0184, 0.3758], ["H", "4a", 0.0742, 0.4153, 0.5227], ["H", "4a", 0.1307, 0.372, 0.7512], ["H", "4a", 0.1587, 0.1395, 0.8402], ["H", "4a", 0.2095, 0.2183, 0.2515], ["H", "4a", 0.2399, 0.3523, 0.8654], ["H", "4a", 0.3086, 0.0153, 0.0002], ["H", "4a", 0.3271, 0.2205, 0.1037], ["H", "4a", 0.4116, 0.0195, 0.125], ["H", "4a", 0.4676, 0.2873, 0.8675], ["O", "4a", 0.0765, 0.3152, 0.1221], ["O", "4a", 0.132, 0.4108, 0.9072], ["O", "4a", 0.1776, 0.2667, 0.3714], ["O", "4a", 0.235, 0.1059, 0.221], ["O", "4a", 0.3975, 0.2481, 0.0041], ["O", "4a", 0.4788, 0.424, 0.1641], ["Br", "4a", 0.2849, 0.3329, 0.661], ["Br", "4a", 0.4084, 0.2756, 0.4057]], "relaxed_in": "r²SCAN+rVV10", "starting_structure": "a measured one from the Crystallography Open Database"}, "ground_state": {"method": "r²SCAN+rVV10", "program": "our DFT code", "energy_above_hull_meV_per_atom": 264, "magnetic_order": "none"}, "notes_on_the_results": {"notes": ["The remaining notes are on the crystal's structure and ground state.", "Its volume ends 6% smaller than in the measured structure from which it began. The calculation leaves out thermal and zero-point expansion."]}, "run_times": {"this_property": ["Our DFT code, r²SCAN+rVV10 single point with density of states (56 atoms, 5×5×5 k-mesh, 10×10×10 k-mesh for the density of states): 10 min on 16 vCPUs (Intel Xeon)."]}}